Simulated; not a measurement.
{"property": "adsorption energy", "adsorbate": "SiMe2(NMe2)2", "adsorbate_name": "bis(dimethylamino)dimethylsilane", "adsorbate_formula": "C6H18N2Si", "surface": "bare rutile TiO₂(110)", "series": ["Adsorption of SiMe2(NMe2)2 on the bare (110) faces of rutile oxides, changing the metal", "Adsorption of SiMe2(NMe2)2 on rutile TiO₂(110), changing how the surface is ended"], "definition": "The energy of the slab with one adsorbate, less those of the relaxed clean slab and the free adsorbate, so that a negative one means binding. It has no zero-point, thermal or spin–orbit term.", "method": "Plane-wave PAW DFT, with a dipole correction and Gaussian smearing of 0.01 eV, extrapolated to none. r²SCAN+rVV10 relaxed the slabs at a cutoff of 570 eV with a shifted 2×2 mesh. rev-vdW-DF2, RPBE-D3, HSE06-D3 and ωB97M-V are self-consistent single points on those structures, at 510 eV (570 for ωB97M-V). D3 is the dftd3 library's, with zero damping for RPBE and Becke–Johnson damping for HSE06. The free adsorbate is in a box, at Γ, relaxed from a conformer that the learned potential OrbMol chose. The DFT code's cutoffs are the middle of a smooth edge, and its single points have its search for lower electronic states. The slab's runs have no spin, and that with the adsorbate was tested for a magnetic state.", "slab": "The slab was cut from the bulk crystal, with 3 trilayers, of which the lowest is held. Its back has split water, which stands in for the crystal below. Its cell has 78 O, 12 H and 36 Ti, and one adsorbate on one side, which is 0.87 per nm².", "search": "The learned potential PET-MAD with D3 and another learned potential proposed poses from 240 starts and 48 further moves. DFT took a few steps in 10 trials, and went on to relax 3. The search was for the whole molecule, and didn't look for its reactions, whose products may lie much lower. Starts were put in contact, so a barrier may lie between the gas and a structure here.", "known_errors": "Against 25 measured energies of small molecules on bare MgO, TiO₂ and ZnO, r²SCAN+rVV10 passed our check. It missed them by 0.12 eV on average (20% of their mean), always binding too strongly, and changes between like cases by 0.08 eV (23%). The other methods' errors in the energies were 9% in rev-vdW-DF2, 17% in RPBE-D3, 24% in HSE06-D3 and 19% in ωB97M-V. None of those adsorbates had Si, so this case counts as unchecked. In 76 adsorptions of molecules on silicon and, less often, its oxide and nitride, mostly weak ones, the mean differences from our values corrected to CCSD(T) were 8% (0.05 eV) for r²SCAN+rVV10, 10% for rev-vdW-DF2, 12% for ωB97M-V, 15% for RPBE-D3 and 17% for HSE06-D3. In 70 random cases, two searches that were at least as thorough as this one differed by over 0.05 eV in five (by up to 1.2 eV, or about 50%), and in a sixth only one of them found a minimum with the molecule whole. So a lower structure is missed in a few per cent or more. In 25 cases, 1.3 to 2 times the area moved the energy by 0.02 eV on average (1%), and 0.19 at most. In 27 cases on nine crystalline faces, a slab half as thick again moved it by 0.01 eV on average (1%) and 0.08 at most, but on rutile TiO₂(110) the thickness moved it by up to 0.3 eV (12%).", "notes": ["Binding on this face swings with the number of layers. On the bare slab, split water is bound about 0.1 eV (8%) more strongly than the mean for six and seven layers, and NH₃ within 2% of it. The slab's highest filled level lies in its lower half, about 0.3 eV inside the upper half's gap."], "adsorption_energy_eV": {"r²SCAN+rVV10": -1.43, "rev-vdW-DF2": -1.08, "RPBE-D3": -1.31, "HSE06-D3": -1.56, "ωB97M-V": -1.6}, "agreement": "The 5 functionals agree on the sign. They span 0.52 eV, or 36% of r²SCAN+rVV10's value.", "log10_of_the_desorption_rate_per_s": {"about": "Only an estimate, which takes the binding energy for the barrier. Its prefactor of 1e16 per second is assumed, and could be off by two or three powers of ten. Each 0.1 eV of error in the energy is about another, and r²SCAN+rVV10 mostly binds too strongly, so the true rate is probably higher, and may lie outside the range. A reaction may come first.", "150 °C": {"r²SCAN+rVV10": -1, "range_over_the_functionals": [-3, 3]}, "300 °C": {"r²SCAN+rVV10": 3, "range_over_the_functionals": [2, 7]}}, "in_r²SCAN+rVV10": {"geometry": {"about": "A bond here is a distance within 0.4 Å of the sum of two covalent radii, or 0.3 Å with H.", "binding": "2 of its N are each bonded to 1 Ti of the surface.", "bonds_to_the_surface": {"adsorbate N (which had bonds to 2 C and 1 Si) to surface Ti (which had bonds to 5 O)": {"ang": [2.54, 2.55], "bond_index_ICOBI": [0.26, 0.26]}}, "height_of_its_lowest_N_over_the_outermost_O_ang": 1.36, "its_most_changed_bonds_free_and_adsorbed_ang": {"Si–N": [[1.724, 1.813], [1.724, 1.811]], "C–N": [[1.445, 1.487], [1.445, 1.487], [1.448, 1.488], [1.448, 1.488]], "Si–C": [[1.871, 1.854], [1.871, 1.877]]}, "largest_move_in_the_slab_but_for_H_ang": {"Ti": 0.22}, "shortest_distance_to_its_periodic_images_ang": 4.62}, "parts_of_the_energy_eV": {"straining_the_slab": 0.71, "straining_the_adsorbate": 0.9, "between_its_periodic_images_without_the_slab": -0.01, "joining_the_two_in_those_shapes": -3.03}, "rVV10's_term_within_the_whole_eV": -0.84, "bader_charges_e": {"net_on_the_adsorbate's_atoms": 0.18, "at_its_closest_bonds_before_and_after": {"adsorbate N (which had bonds to 2 C and 1 Si)": [-1.53, -1.46], "surface Ti (which had bonds to 5 O)": [2.33, 2.35]}}, "dipole_of_the_free_adsorbate_debye": 0.06, "shift_of_the_vacuum_level_on_adsorption_eV": -1.35, "other_relaxed_structures": [{"binding": "Its H is near enough to the surface's Ti for a long or partial bond.", "closest_bonds": ["adsorbate H (which had bonds to 1 C) to surface Ti (which had bonds to 5 O), 2.24 Å"], "energy_from_the_same_zero_eV": -1.09}, {"binding": "It is split into C5H15N2Si (bonded to the surface's O and Ti) and CH3O (with O from the slab, with no bond to the surface). Within the adsorbate 1 Si–C bond opened. Within the slab 2 Ti–O bonds opened.", "moment_muB": 2.0, "energy_from_the_same_zero_eV": -0.51}], "structure": {"about": "In Å, from the slab's nearest atom, with z along the outward normal.", "cell_ang": [[10.972, 0.0, 0.0], [3.312, 10.46, 0.0], [0.0, 0.0, 31.0]], "adsorbate": ["Si -0.35 2.97 2.22", "C -0.82 3.59 3.93", "H -1.32 2.78 4.48", "H 0.10 3.82 4.49", "H -1.46 4.47 3.97", "C 0.72 1.51 2.60", "H 1.54 1.85 3.24", "H 1.15 0.98 1.76", "H 0.14 0.80 3.19", "C 0.04 5.61 1.87", "N 0.54 4.30 1.38", "C 1.97 4.24 1.81", "H 0.56 6.41 1.36", "H -1.02 5.72 1.68", "H 0.24 5.71 2.95", "H 2.44 3.32 1.49", "H 2.05 4.34 2.90", "H 2.51 5.09 1.38", "C -2.27 1.14 1.80", "N -1.89 2.51 1.37", "C -2.99 3.39 1.87", "H -1.54 0.41 1.48", "H -3.24 0.89 1.37", "H -2.39 1.09 2.89", "H -2.77 4.43 1.68", "H -3.15 3.23 2.94", "H -3.91 3.14 1.35"], "nearest_atoms_of_the_slab": ["O 0.00 0.00 0.00", "O 2.38 1.74 0.00", "O -3.90 5.32 0.00", "O -1.52 7.06 0.00", "O -3.86 2.74 -1.03", "O 0.93 6.24 -1.02", "Ti -1.92 2.62 -1.17", "Ti 0.46 4.36 -1.17", "O -2.41 0.75 -1.11", "O 2.39 4.26 -1.10", "O -6.23 3.51 0.03", "O 0.91 8.74 0.04", "Ti 1.20 0.86 -1.09", "Ti -1.20 -0.88 -1.06", "Ti 3.58 2.62 -1.06", "Ti -5.05 4.39 -1.05", "Ti -0.29 7.88 -1.05", "O -1.47 4.50 -0.98", "Ti -4.31 0.91 -1.42", "Ti 2.81 6.12 -1.41", "O 0.00 2.50 -1.07", "Ti -2.67 6.14 -1.08", "O -4.78 -0.95 -1.09", "O 4.73 6.01 -1.09", "O 2.37 -0.75 -1.07", "O -6.22 1.00 -1.06", "O 3.30 7.97 -1.06"]}}, "orbital_levels_from_the_vacuum_eV": {"about": "A thin slab's edges differ from a thick crystal's, and may be those of either face. An empty level within 1.2 eV of the vacuum is left out.", "r²SCAN+rVV10": {"clean_slab_over_the_whole_zone": {"highest_filled": -7.53, "lowest_empty": -5.3}, "free_adsorbate": {"highest_filled": -4.92}, "clean_slab_on_the_mesh": {"highest_filled": -7.59, "lowest_empty": -5.22}, "with_the_adsorbate_on_the_mesh": {"highest_filled": -6.23, "lowest_empty": -3.82, "shares_of_those_on_the_adsorbate": [0.0, 0.0]}}, "HSE06": {"clean_slab_over_the_whole_zone": {"highest_filled": -8.26, "lowest_empty": -4.88}, "free_adsorbate": {"highest_filled": -5.62}, "clean_slab_on_the_mesh": {"highest_filled": -8.33, "lowest_empty": -4.82}, "with_the_adsorbate_on_the_mesh": {"highest_filled": -6.98, "lowest_empty": -3.41, "shares_of_those_on_the_adsorbate": [0.01, 0.0]}}}, "runs_below": "They are those on the slab with its adsorbate, and any that ran out of memory. The references' had like inputs, and are left out with their warnings. The first steps were stopped after six on purpose, which the DFT code can call a failure.", "run_times": ["relaxations with a learned potential, and not DFT (153 atoms): 55 s on one shared H100.", "search for poses with the learned potential PET-MAD-S 1.6.0 and D3 (153 atoms): 1,697 s on 16 vCPUs (AMD EPYC).", "r²SCAN+rVV10 first steps from several poses in the DFT code, 3 runs (153 atoms): 466 to 2,837 s each on 8 vCPUs (AMD EPYC, Intel Xeon).", "r²SCAN+rVV10 relaxation, 3 runs (153 atoms): 962 to 1,489 s each on 8 vCPUs (Intel Xeon).", "r²SCAN+rVV10 single point, 4 runs (153 atoms): 490 to 2,550 s each on 16 vCPUs (AMD EPYC, Intel Xeon).", "r²SCAN+rVV10 relaxation (153 atoms): 750 s on 16 vCPUs (AMD EPYC).", "rev-vdW-DF2 and RPBE single points (153 atoms): 168 s on 8 vCPUs (AMD EPYC).", "HSE06 single point (153 atoms): 1,118 s on 16 vCPUs (AMD EPYC).", "run in the DFT code that needed more memory: 4,136 s on 16 vCPUs (Intel Xeon).", "ωB97M-V single point (153 atoms): 2,578 s on 32 vCPUs (AMD EPYC)."]}